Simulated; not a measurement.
{"formula": "NiOsF6", "space_group": "R-3", "property": "band gap", "method": {"name": "HSE06, without phonons or spin–orbit coupling", "program": "dft", "known_error": "In our tests on 44 magnetic insulators of 3d metals, HSE06 missed the measured gap, mostly an edge of absorption, by 0.7 eV on average, and was usually too wide."}, "notes": ["Whether the gap is direct is judged in the zone of the magnetic cell, which is twice as large as the crystal's primitive cell and folds its bands.", "Spin–orbit coupling, which is left out, may change this gap.", "An atomic sphere holds only a third to three quarters of a 4d or 5d ion's spin.", "The remaining notes are on the crystal's structure and ground state.", "The magnetic orders were compared without spin–orbit coupling, which is strong on Os, and can change which is lowest.", "r²SCAN+U can choose the wrong magnetic order, or give one to a crystal that really has none."], "caution": "The crystal's structure or ground state is in some doubt; see the notes after the results.", "values": {"band_gap_eV": 2.25, "gap_type": "indirect, but nearly direct", "least_direct_gap_eV": 2.26, "band_gap_with_spin_orbit_eV": null, "sizes_of_the_largest_moments_within_atomic_spheres_μB": {"Ni": 1.75, "Os": 1.05}}, "structure": {"cell": {"a": 4.963, "c": 13.821}, "sites": [["Ni", "3a", 0, 0, 0], ["Os", "3b", 0, 0, 0.5], ["F", "18f", 0.0073, 0.3584, 0.2496]], "relaxed_in": "r²SCAN+U (U = 2.4 eV on Ni)", "starting_structure": "a calculated one, made by putting other elements into a structure from the Materials Project or the Crystallography Open Database and relaxing it with the learned potential PET-OMat"}, "ground_state": {"method": "r²SCAN+U", "program": "dft", "energy_above_hull_meV_per_atom": 8, "band_gap_eV": 0.69, "band_gap_with_spin_orbit_eV": 0.7, "magnetic_order": "antiferromagnetic"}, "notes_on_the_results": {"notes": ["HSE06 with spin–orbit coupling isn't set up here for magnets. The change that the coupling makes in r²SCAN+U would leave a gap of 2.27 eV, but what it does to this partly filled shell there needn't hold in HSE06.", "The remaining notes are on the crystal's structure and ground state.", "In its magnetic order, a distortion strains the crystal by up to 0.9% and shifts atoms by up to 0.03 Å, which is averaged out in the structure that is given."]}, "run_times": {"this_property": ["HSE06 single point with band energies (16 atoms, 48 k-points, bands at 6 k-points, spin-polarised): 45 s on 16 vCPUs (AMD EPYC)."]}}